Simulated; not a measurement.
{"formula": "Li4Fe2WTeO12", "space_group": "P1", "property": "band gap", "method": {"name": "HSE06, without phonons or spin–orbit coupling, but for the values that name the coupling", "program": "dft", "known_error": "In our tests on 44 magnetic insulators of 3d metals, HSE06 missed the measured gap, mostly an edge of absorption, by 0.7 eV on average, and was usually too wide."}, "notes": ["HSE06 can hold up moments and open a false gap in a compound that is really a metal, as many with one d electron or a mixed valence are.", "That is with the moments along c, and is only an estimate, since a magnet's band edges may be other states in the two methods.", "The remaining notes are on the crystal's structure and ground state.", "r²SCAN+U can choose the wrong magnetic order, or give one to a crystal that really has none."], "structure": {"cell": {"a": 5.108, "b": 5.298, "c": 7.233, "alpha": 84.86, "beta": 90.69, "gamma": 92.16}, "sites": [["Li", "1a", 0, 0, 0], ["Li", "1a", -0.0015, 0.005, 0.5012], ["Li", "1a", 0.4972, 0.5087, -0.0009], ["Li", "1a", 0.5092, 0.5044, 0.501], ["Fe", "1a", 0.0078, 0.5768, 0.7825], ["Fe", "1a", 0.5129, 0.067, 0.2917], ["W", "1a", 0.0058, 0.5734, 0.2807], ["Te", "1a", 0.5053, 0.0812, 0.7922], ["O", "1a", 0.1246, 0.5989, 0.04], ["O", "1a", 0.1818, 0.9082, 0.735], ["O", "1a", 0.1903, 0.2976, 0.3671], ["O", "1a", 0.3244, 0.781, 0.3587], ["O", "1a", 0.3408, 0.3987, 0.7395], ["O", "1a", 0.3776, 0.1048, 0.0476], ["O", "1a", 0.6355, 0.1071, 0.5425], ["O", "1a", 0.6913, 0.4012, 0.238], ["O", "1a", 0.6913, 0.7937, 0.874], ["O", "1a", 0.8141, 0.2842, 0.8661], ["O", "1a", 0.8419, 0.8958, 0.248], ["O", "1a", 0.8876, 0.6051, 0.5482]], "relaxed_in": "r²SCAN+U (U = 2.5 eV on Fe and 3 eV on W)", "starting_structure": "a calculated one from the Alexandria database"}, "values": {"band_gap_eV": 1.46, "gap_type": null, "least_direct_gap_eV": null, "band_gap_with_spin_orbit_eV": 1.46, "sizes_of_the_largest_moments_within_atomic_spheres_μB": {"Fe": 3.32, "O": 0.15}}, "ground_state": {"method": "r²SCAN+U", "program": "dft", "energy_above_hull_meV_per_atom": 105, "band_gap_eV": 0.5, "band_gap_with_spin_orbit_eV": 0.5, "magnetic_order": "antiferromagnetic"}, "notes_on_the_results": {"notes": ["Whether the gap is direct is left open, since the calculated cell, of 40 atoms, is nearly 4 copies of a smaller one, whose bands it folds together.", "Spin–orbit coupling doesn't change the gap in r²SCAN+U on this structure, and so is taken not to change HSE06's."]}, "run_times": {"this_property": ["HSE06 single point with band energies (40 atoms, 3×3×3 k-mesh, bands at 10 k-points, spin-polarised): 6.3 min on 16 vCPUs (Intel Xeon)."]}}